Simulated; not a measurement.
{"formula": "SrPtPuO6", "space_group": "P-31c", "property": "effective masses", "method": {"name": "r²SCAN without spin–orbit coupling or phonons, as the bare bands' conductivity masses, averaged over each edge's carriers at 300 K", "program": "The DFT code and BoltzTraP2 26.3.1"}, "notes": ["A carrier's mass is the harmonic mean over directions.", "The distance to the next band is the least at one k-point, among the states within 0.1 eV of the edge.", "The masses are averaged over magnetic domains.", "A density-of-states mass is that of one band with both spins which would hold as many carriers.", "The moments are held in their order, which a real crystal may have lost at 300 K. Another order, even of nearly the same energy, can halve or double a heavy mass.", "Values are capped at 50 mₑ. A heavier mass is only rough, and the interpolation's noise can make it far too light.", "In reality an actinide's 5f bands are much changed by spin–orbit coupling and by correlation, which are left out, so the figures for any edge that is made of them are only a rough guide.", "The remaining notes are on the crystal's structure and ground state.", "A partly filled 5f shell has several states in r²SCAN, and a calculation can end in one that is up to 0.1 eV per atom above the lowest, with another gap and another ranking of the magnetic orders.", "r²SCAN puts the filled 5f levels of plutonium too high and the empty ones too low, so the real gap may be much wider than r²SCAN's, as it was by 1.5 to 2 eV in our tests of three dioxides.", "r²SCAN can choose the wrong magnetic order, or give one to a crystal that really has none."], "caution": "Some of these results are doubtful; see the notes after them.", "values": {"electron_mass_mₑ": 26, "electron_masses_by_direction_mₑ": {"in the ab plane": 20, "along c": "over 50"}, "electron_density_of_states_mass_mₑ": 11, "effective_density_of_conduction_states_at_300_K_per_cm3": 9.7e+20, "conduction_bottom_at": "M", "distance_to_the_next_conduction_band_of_its_spin_eV": 0.0, "distance_to_the_conduction_bottom_of_the_other_spin_eV": 0.62, "hole_mass_mₑ": 12, "hole_masses_by_direction_mₑ": {"in the ab plane": 11, "along c": 17}, "hole_density_of_states_mass_mₑ": 5.0, "effective_density_of_valence_states_at_300_K_per_cm3": 2.8e+20, "valence_top_at": "Γ", "distance_to_the_next_valence_band_of_its_spin_eV": 0.0, "distance_to_the_valence_top_of_the_other_spin_eV": 0.27}, "structure": {"cell": {"a": 5.311, "c": 11.055}, "sites": [["Sr", "2b", 0, 0, 0], ["Pt", "2c", "1/3", "2/3", 0.25], ["Pu", "2d", "2/3", "1/3", 0.25], ["O", "12i", 0.0094, 0.3632, 0.1479]], "relaxed_in": "r²SCAN", "starting_structure": "a calculated one from the Alexandria database"}, "ground_state": {"method": "r²SCAN", "program": "dft", "energy_above_hull_meV_per_atom": 72, "magnetic_order": "ferromagnetic", "kind_of_order_is_decided_in_this_method": false}, "notes_on_the_results": {"notes": ["Electrons, whose edge lies at M: 19.8 mₑ in the ab plane and 69 along c, with a harmonic mean of 26.0. Their density-of-states mass, that of one band with both spins which would hold as many carriers as all their valleys do, is 11.5 mₑ. At the edge's own wavevector, the next band of its spin lies 0.06 eV higher. Among the states within 0.1 eV of the edge, that vertical distance falls to zero. The other spin's edge lies about 0.62 eV higher.", "The gap of these bands, 0.75 eV, is well under HSE06's, 2.04, so their edges may be other states than the real ones, or have other shapes.", "The remaining notes are on the crystal's structure and ground state.", "The ground state's moments on plutonium are the spins alone, without the orbital moments that spin–orbit coupling brings. The real moments on plutonium, and their order, may be quite different, or they may vanish.", "The magnetic order is undecided, since the lowest states are too close to rank with confidence.", "A distortion to a lower symmetry strains the crystal by up to 0.2% and shifts atoms by up to 0.03 Å, which is averaged out in the structure that is given."], "on_the_method": {"known_error": "We have no test on magnets or on bands as narrow as its electrons' and holes', whose masses depend strongly on the functional, and whose real carriers often hop as small polarons."}}, "run_times": {"this_property": ["r²SCAN single point with band energies, 5 runs (18 atoms, 147 k-points, spin-polarised): from 81 s (bands at 5 k-points) to 2.8 min (bands at 320 k-points) on 16 vCPUs (Intel Xeon), summing to 10 min.", "BoltzTraP2, band interpolation and Boltzmann transport (18 atoms, 12 bands, 323 irreducible k-points): 5 s on 4 vCPUs (AMD EPYC).", "Together these used 2.8 vCPU-hours."]}}